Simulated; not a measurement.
{"formula": "Ca2MgZn6", "space_group": "P-3m1", "property": "orbital make-up of the electronic states", "method": {"name": "r²SCAN, with Löwdin's projections of the states", "program": "our DFT code", "known_error": "In our tests on 61 crystals, our DFT code and VASP agreed within 0.05 eV on a centre and 1 point on a share nine times in ten, but another choice of orbitals often changes a share by 10 to 60% of itself, and typically moves a centre by 0.1 eV, or by 0.3 for an early metal's d and 0.7 for a metal's p."}, "notes": ["Our DFT code projects the states on free atoms' orbitals, made orthogonal by Löwdin's method, and our own script averages over energy, so counts and shares are approximate.", "A shell's centre is the mean energy of the middle 80% of its filled states, over all its element's atoms, and its marks are the means around their 10% and 90% points. Its count includes its share of the bonds, so a formally empty shell has one too.", "In our tests against measurement (in arXiv:1505.05245 and arXiv:2007.11150), r²SCAN put the d states of Zn and Cd 1.6 to 3.2 eV too high.", "Energies are from the Fermi level, and states are counted down to −17 eV. A shell may have gaps between its marks, so its centre is a mean and needn't be a level. Weight in a distant band can pull a mark far out, and the centre too.", "Densities of states are of both spins, and are converged to about 5%, except beside narrow peaks and in dips. Those at the Fermi level are averaged over about 0.1 eV, so beside a steep edge they take in its tail.", "The empty d shell of Ca is projected on for the shares, and not for the counts.", "The d shell of Ca is wide enough to take in part of the neighbours' states, so its weight at the Fermi level can be too high."], "caution": "Some of these results are doubtful; see the notes after them.", "values": {"filled_shells": {"Zn 3d": {"electrons_per_atom": 10.0, "centre_eV": -7.49, "lower_mark_eV": -7.9, "upper_mark_eV": -7.1}}, "states_at_the_fermi_level_per_eV_per_atom": 0.39, "mean_states_per_eV_per_atom_in_ranges_from_the_fermi_level": {"−1.5 to 0 eV": 0.39, "−0.3 to 0 eV": 0.41, "0 to 0.3 eV": 0.41, "0 to 1.5 eV": 0.45}, "shares_at_the_fermi_level_percent": {"Ca 3d": 32, "Zn 3d": 1, "the rest": 67}, "states_at_the_fermi_level_per_eV_per_atom_of_its_element": {"Ca 3d": 0.56, "Zn 3d": 0.006}}, "structure": {"cell": {"a": 5.807, "c": 6.028}, "sites": [["Ca", "2d", "1/3", "2/3", 0.145], ["Mg", "1a", 0, 0, 0], ["Zn", "6i", 0.1815, 0.8185, 0.6496]], "relaxed_in": "r²SCAN", "starting_structure": "a calculated one from the Alexandria database"}, "ground_state": {"method": "r²SCAN", "program": "our DFT code", "energy_above_hull_meV_per_atom": 79, "magnetic_order": "none"}, "notes_on_the_results": {"notes": ["Within 1.5 eV of the Fermi level the density of states, per eV and atom and averaged over about 0.1 eV, is highest (0.54) at +0.50 eV. Within 1.5 eV of the Fermi level it is lowest (0.28) at −1.15 eV.", "The rest of the states lies in shells that aren't named, such as most elements' outer s, or in no orbital, as between the atoms. At the Fermi level it is so large that the named shells are a poor description. Most metals' empty p shells aren't projected on, so their neighbours' counts and shares take in part of that weight."]}, "run_times": {"this_property": ["Our DFT code, r²SCAN single point with density of states, 2 runs (9 atoms, 294 k-points, 1,859-point k-mesh for the density of states): 13 to 14 s each on 16 vCPUs (AMD EPYC).", "Of these, the runs added for the analysis of the shells (methods run: r²SCAN) used 3.5 vCPU-minutes.", "Of these, the runs added for the analysis of the Fermi level (methods run: r²SCAN) used 3.7 vCPU-minutes.", "A calculation may also rest on runs that weren't added for it."]}}